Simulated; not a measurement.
{"formula": "La3Co3Ag", "space_group": "P6_3/m", "property": "electric field gradients and quadrupole couplings", "method": {"name": "r²SCAN", "program": "dft", "known_error": "In our tests on 74 crystals, none a known magnet or with a U, 83 quadrupole couplings lay typically 10% from the measured ones, but small ones can be far off, and in four salts with nearly degenerate d orbitals Fe's Mössbauer splittings were mostly 1.6 to 3 times too large."}, "notes": ["The gradients are for atoms at rest. Vzz is the tensor's principal value of largest size. A coupling is the size of eQVzz/h, for the isotope's tabulated quadrupole moment Q (Stone, IAEA, INDC(NDS)-0833, 2021).", "The remaining notes are on the crystal's structure and ground state.", "r²SCAN puts the magnetic metals Cr, Fe and Co too low in energy beside many of their compounds, so one that has been made can seem unstable, most of all where that element is among its competing phases.", "r²SCAN can give a metal moments that are too large, or that the real one lacks, and can choose the wrong order."], "caution": "Some of these results are doubtful; see the notes after them.", "structure": {"cell": {"a": 9.421, "c": 4.312}, "sites": [["La", "6h", 0.3809, 0.067, 0.25], ["Co", "6h", 0.013, 0.8632, 0.25], ["Ag", "2c", "1/3", "2/3", 0.25]], "relaxed_in": "r²SCAN", "starting_structure": "a calculated one from the Alexandria database"}, "values": {"sites": {"La": {"Vzz_1e21_V_per_m2": 11.5, "asymmetry": 0.28, "isotope": "139La", "quadrupole_coupling_size_MHz": 57.3, "highest_NQR_line_MHz": 12.2}, "Co": {"Vzz_1e21_V_per_m2": 1.58, "asymmetry": 0.87, "isotope": "59Co", "quadrupole_coupling_size_MHz": 16.1, "highest_NQR_line_MHz": 3.16}, "Ag": {"Vzz_1e21_V_per_m2": -1.27, "asymmetry": 0.31}}}, "ground_state": {"method": "r²SCAN", "program": "dft", "energy_above_hull_meV_per_atom": 125, "magnetic_order": "antiferromagnetic"}, "notes_on_the_results": {"notes": ["By Löwdin's projections, Co's d orbitals hold 7.82 electrons, and dxy + dx²−y² − (dxz + dyz)/2 − dz² is −0.02, with z along the axis of Vzz. These counts move charge from anions to cations, so they compare only between sites with like neighbours, and to about 0.03 electron. A positive imbalance makes Vzz more positive, but uneven p orbitals, which aren't counted, often outweigh it.", "At La and Ag, a coarser mesh of k-points may change the gradient by up to a quarter, or by 0.04 × 10²¹ V/m² where it is small.", "The gradients are those of the magnetic state, whose order, uneven filling of the orbitals or slight distortion can give a site a gradient or an asymmetry that the structure's symmetry forbids. Where it makes a site's atoms differ, the largest is given. Vzz runs from −1.47 to +1.58 at Co and from +10.6 to +11.5 at La. An NQR line leaves out the hyperfine field of that order, which would split it.", "Where the asymmetry is near 1, Vzz's sign and axis say little.", "The remaining notes are on the crystal's structure and ground state.", "In its magnetic order, a distortion strains the crystal by up to 0.9% and shifts atoms by up to 0.03 Å, which is averaged out in the structure that is given."]}, "run_times": {"this_property": ["r²SCAN single point with electric field gradients, 2 runs (28 atoms, spin-polarised): 2.0 min (84 k-points) and 3.6 min (144 k-points) on 16 vCPUs (Intel Xeon).", "r²SCAN single point (28 atoms, 216 k-points, spin-polarised): 8.9 min on 16 vCPUs (Intel Xeon).", "Together these used 3.9 vCPU-hours."]}}